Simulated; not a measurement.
{"film": "amorphous In–Ga oxide (In:Ga = 2:1)", "defect": "one added H", "method": "Plane-wave PAW DFT in VASP 6.6.1, with the potentials In_d, Ga_d_GW, Zn, O and H, at 450 eV, in a periodic amorphous cell of about 72 metal atoms, made self-consistent at the one k-point (¼, ¼, ¼). Each run begins with a rough one in PBEsol, which in a charged cell gives a BRMIX warning, as it starts from neutral atoms. Every run is a single point at a structure that r²SCAN relaxed in our DFT code, in a cell that a learned potential had quenched. A defect's structure is a minimum from a search about one site. It needn't be the lowest there, nor its charge the stable one. The cell has one defect for about 100 O, and a uniform background cancels any charge. Its O are matched to the perfect film's by the least movement, which also names any vacant site, and a distance from the defect is from the nearest of that site and its H. r²SCAN and LAK are meta-GGAs, and HSE06 is a screened hybrid. A shift is a core electron's binding energy, as XPS sees it, less its element's mean in the perfect cell. An initial-state shift has no hole, and is that of the depth of r²SCAN's 1s level, for the metals too. A shift with the hole comes from the cost in total energy of taking an electron from one atom's O 1s, In 3d, Ga 2p or Zn 2p shell and out of the cell, while the valence electrons relax, without spin, and the atoms and the other core electrons are held. That cost less the 1s level's depth is set against its mean over eight O, or two atoms of that metal, drawn at random from the perfect cell, and the difference is added to the initial-state shift. A defect's cell is aligned with the perfect one on the levels of the half of the atoms that lie furthest from the defect. The atoms described are any hydroxyl's O, the nearest metal to any H on metal and, where electrons are trapped, the nearby metal or pair of metals whose spheres gain most s electrons in r²SCAN. Beside an H, those must also match the metals that hold the electrons in our DFT code. If that leaves no O or no metal, the most changed one is added, which is that within 4 Å whose 1s level the defect moves most, up or down. In, Ga and Zn count as bonded to O within 2.65, 2.35 and 2.5 Å, and to H within 2.45, 2.2 and 2.25, and H to O within 1.3.", "film's_making": "The film is modelled by 8 cubic, periodic and stoichiometric cells of 180 atoms, with no surface and no hydrogen of their own. A learned potential cooled each from a melt, at 10 K/ps from 1,900 to 700 K, at no pressure. r²SCAN relaxed the cells to zero pressure, though a cube keeps a shear stress of about 1 GPa, and aged them: it put a vacancy (neutral, and +2) or a proton at each O, or a hydride beside each metal atom, relaxed, undid that and relaxed again, and kept any form that was over 0.04 eV lower with no O–O or metal–metal bond. A wider search can still find lower ones. A sputtered or ALD film isn't made so, and its structure may differ.", "known_errors": "An initial-state shift can have the wrong sign beside a defect: in our first 450 or so defects, r²SCAN's hole added 0.4 to 1.0 eV at a hydroxyl, and took 0.3 to 1.0 eV from a metal with trapped electrons, 0.2 ± 0.1 from a hydride's metal and 0.1 ± 0.2 from an O beside a vacancy. Beside a charged defect that was alone, with no free carriers, the shifts would be roughly 0.2 eV higher for each positive charge and lower for each negative one, which can be 100% of them, and that isn't added. The few drawn atoms leave the zero of the shifts with a hole unsure by about 0.04 eV, or 8% of a shift of 0.5 eV. In five defects' cells, a cutoff of 600 eV or four k-points moved r²SCAN's shifts by at most 0.01 eV, or 2% of their mean size. Between gases, such shifts were within about 5% of those of PySCF with all electrons, though each metal had only two or three gases. No larger cell was tried, and no second code has repeated a film.", "lab_check": "Against hydroxyls' measured O 1s shifts in eight crystalline hydroxides and oxyhydroxides, r²SCAN's were 14% (0.16 eV) off on average, mostly too small, which passes our bar of 25%. LAK's and HSE06's were 12% off. In amorphous InGaZnO₄, ZnGa₂O₄ and ZnAl₂O₄, seven separations of O 1s from a metal's line, less the same in that metal's own oxide, were 92% (0.23 eV) off in r²SCAN, which misses that bar, though the sources themselves scatter by 0.1 to 0.3 eV. The shifts of metal–metal bonds in GaSe and InSe had the right sign and were 33% too small, but are too few for a test. No shift at a vacancy or a hydride was checked.", "series": "XPS shifts: added H atoms in amorphous In–Ga oxide (In:Ga = 2:1)", "cell": {"name": "cell 4, site 80", "atoms_with_no_defect": "In48 Ga24 O108", "side_Å": 13.19, "film's_density_g/cm³": 6.44}, "charge": "−1", "hydrogen_is": "H on metal", "atoms_within_4_Å_of_the_defect_or_described_below,_by_their_numbers_in_this_cell,_xyz_in_Å": "H 180: 0.00 0.00 0.00; In 23: -1.58 -0.27 0.81; In 40: -0.13 1.85 -1.30; O 148: 1.86 0.36 -1.64; O 166: -1.73 1.84 0.18; Ga 67: 0.62 -0.83 -2.32; O 110: -0.19 -2.19 -1.37; O 164: -0.96 -2.35 1.41; O 130: 1.21 2.64 0.14; O 101: -0.79 0.24 -2.82; O 82: 2.45 -1.76 0.68; In 37: 0.73 -3.06 0.29; O 80: 0.88 1.09 2.86; O 171: -3.29 -0.30 -0.37; O 144: -1.90 -0.09 2.87; Ga 65: 0.96 2.69 1.95; In 16: 3.50 -0.40 -0.51", "about_this_form": ["This form came from a search for H on metal, which usually isn't the lowest at this charge: in r²SCAN a hydroxyl beside a metal–metal bond is often lower."], "atoms": [{"line": "O 1s of atom 166", "is": "the most changed O within 4 Å", "neighbours_(and_how_many_O_each_metal_has)": "In at 2.10 Å (6 O), In at 2.18 Å (6 O), In at 2.20 Å (4 O), In at 2.22 Å (6 O)", "from_the_defect_Å": 2.53, "in_the_perfect_film": "In at 2.15 Å (5 O), In at 2.19 Å (6 O), In at 2.25 Å (6 O), In at 2.36 Å (6 O)", "moved_from_there_Å": 0.32, "initial-state_shift_in_r²SCAN_eV": -0.57, "of_which_the_change_from_the_perfect_film_eV": -0.58, "shift_with_the_hole_eV": {"r²SCAN": -0.65, "LAK": -0.69, "HSE06": -0.68}}, {"line": "In 3d of atom 23", "is": "the nearest metal to an H on metal", "neighbours": "O at 2.08, 2.10, 2.20 and 2.25 Å; H at 1.79 Å; nearest metal In at 3.17 Å", "from_the_defect_Å": 1.79, "in_the_perfect_film": "O at 2.05, 2.06, 2.15, 2.18 and 2.34 Å; nearest metal Ga at 3.07 Å", "moved_from_there_Å": 0.55, "initial-state_shift_in_r²SCAN_eV": -0.41, "of_which_the_change_from_the_perfect_film_eV": -0.43, "shift_with_the_hole_eV": {"r²SCAN": -0.59, "LAK": -0.61, "HSE06": -0.62}}], "other_atoms_within_4_Å": {"columns": "the atom (and its neighbours), its distance from the defect in Å, its initial-state shift in r²SCAN, and the change in that from the perfect film, in eV", "rows": ["In 40 (6 O and 1 H, was 6 O) 2.27 0.02 0.01", "O 148 (In3Ga, was In2Ga) 2.51 -0.19 -0.12", "Ga 67 (4 O) 2.54 -0.31 0.06", "O 110 (InGa2) 2.59 -0.31 -0.12", "O 164 (In4) 2.91 -0.18 -0.26", "O 130 (In2Ga) 2.91 -0.28 -0.02", "O 101 (InGa2) 2.94 -0.25 0.01", "O 82 (In2Ga) 3.09 -0.43 0.02", "In 37 (6 O) 3.16 -0.24 -0.08", "O 80 (In2Ga) 3.18 -0.21 -0.10", "O 171 (In2Ga) 3.32 -0.65 -0.09", "O 144 (In3) 3.44 -0.35 -0.12", "Ga 65 (4 O) 3.46 0.01 -0.01", "In 16 (5 O) 3.56 -0.04 -0.08"]}, "initial-state_shifts_in_r²SCAN_of_the_cell's_108_O": {"mean_change_from_the_perfect_film_of_the_10_within_4_Å_eV": -0.14, "greatest_eV": {"here": 0.62, "at_the_same_sites_in_the_perfect_film": 0.6}, "number_over_+0.8_eV": {"here": 0, "at_the_same_sites_in_the_perfect_film": 0}}, "rough_addition_to_the_shifts_beside_the_defect_if_it_were_alone,_with_no_background_or_free_carriers,_as_a_point_charge_in_the_film's_calculated_static_permittivity_eV": -0.17, "mean_seconds_for_one_hole_on_16_vCPUs,_with_the_last_two_starting_from_r²SCAN's_orbitals": {"the start in PBEsol": 336, "r²SCAN": 562, "LAK": 822, "HSE06": 2888}, "run_times": ["r²SCAN ground state, with core levels and field gradients, in VASP, 2 runs (180 to 181 atoms): 636 to 1,107 s each on 16 vCPUs (AMD EPYC, Intel Xeon).", "single points with a core hole in r²SCAN, then LAK, then HSE06, in VASP, 2 runs (181 atoms): 4,575 to 4,646 s each on 16 vCPUs (AMD EPYC, Intel Xeon).", "LAK ground state, with core levels and field gradients, in VASP (181 atoms): 958 s on 16 vCPUs (AMD EPYC).", "HSE06 ground state, with core levels and field gradients, in VASP (181 atoms): 2,805 s on 16 vCPUs (Intel Xeon)."]}